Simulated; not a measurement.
{"formula": "Sc6C2O2N", "space_group": "C2/m", "property": "Bader charges", "method": {"name": "r²SCAN, with Bader's analysis of the density", "program": "our DFT code", "known_error": "In our tests on over 100 crystals, our DFT code's and VASP's mean charges of an element differed by 0.01 e in the median, and by about 0.3 e at most, in perchlorates, where our DFT code's match a calculation with all the electrons."}, "notes": ["A Bader charge is not an oxidation state: in a salt it's usually smaller, and in an alloy it also counts how the atoms share the space.", "Our own script averages the atoms' charges, and gives any maximum of the density on a bond between two like atoms of a non-metal or metalloid to those atoms.", "Electrons between the atoms, as in an electride, count as an atom's unless the density has a maximum there."], "values": {"mean_charges_e": {"Sc": 1.67, "C": -2.21, "O": -1.53, "N": -1.94}, "mean_basin_volumes_Å3": {"Sc": 10.4, "C": 16.6, "O": 13.4, "N": 14.5}, "electrons_outside_the_atoms_per_formula_unit": 0.61}, "structure": {"cell": {"a": 5.62, "b": 9.694, "c": 5.57, "beta": 109.65}, "sites": [["Sc", "4i", 0.2426, 0, 0.7683], ["Sc", "8j", 0.2417, 0.1717, 0.2404], ["C", "4g", 0, 0.3335, 0], ["O", "4h", 0, 0.1663, 0.5], ["N", "2a", 0, 0, 0]], "relaxed_in": "r²SCAN", "starting_structure": "a calculated one from the Alexandria database"}, "ground_state": {"method": "r²SCAN", "program": "our DFT code", "energy_above_hull_meV_per_atom": 1, "magnetic_order": "none"}, "notes_on_the_results": {"notes": ["The density has maxima away from the nuclei, whose 0.61 electrons per formula unit belong to no atom.", "The basins leave out 4% of the cell, where the density is under 0.001 electrons per bohr³ or belongs to no atom."]}, "run_times": {"this_property": ["Our DFT code, r²SCAN single point with Bader charges (11 atoms, 600 k-points): 13 s on 16 vCPUs (AMD EPYC)."]}}